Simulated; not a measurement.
{"title": "A matched pair for the selective deposition of HfO₂: Hf(NMe₂)₄, with aniline as the inhibitor, on Ir(111) and on HfO₂", "precursor": "Hf(NMe₂)₄ [tetrakis(dimethylamido)hafnium]", "inhibitor": "aniline", "co-reactant": "H₂O [water]", "series": ["Selective deposition: Hf(NMe₂)₄ [tetrakis(dimethylamido)hafnium], after aniline, on two surfaces. The first is each member in turn, and the second is amorphous HfO₂ with 6.7 OH per nm²"], "method": "Plane-wave PAW DFT, on periodic slabs. Learned potentials quenched any glass and proposed the poses and paths, and r²SCAN+rVV10 refined the lowest, so it gives the structures, bond lengths and charges. The other functionals' energies are single points on those structures, with hybrids only where the slab has a gap. A lower pose or path may exist, and only a few sorts of first reaction were searched. On a layer those were up to three sorts at what is left of the surface, and one attack on the inhibitor.", "known_errors": "Such calculations failed our test of whether they predict a measured selectivity. A kinetic rule, which we fixed beforehand, turned their energies into a call of growth on one surface, on the other, or with no selectivity. It was right for 22 of 50 published cases (44%), where always saying “no selectivity” is right for 25. Of the 25 selective cases it got 6 and had 3 backwards, and it called 9 of the other 25 selective. Where all the functionals agreed it was right for 19 of 38. On 24 further cases it got 11, as does that same guess. This tests the slabs, the energies and that rule together, and says nothing of any one energy's accuracy. The simpler comparisons of rates that are given here weren't tested themselves, and neither they nor the methods' agreement should be read as a forecast of whether or where a film grows. Each surface is one small, ideal patch, which is taken to stay as it is. A rate is that of the most reactive site that was found, however scarce, so a face with few such sites can seem as reactive as one with many. Steps, grain boundaries, dirt, later reactions, the precursor's decomposition in the gas and the growth of nuclei are left out, so a ratio of first steps' rates isn't a film's selectivity. This method's transition states missed our check against measurements: r²SCAN+rVV10 put 18 of 19, mostly of small molecules on silicon and metals, lower against the gas than experiments do, and was off by 0.38 eV on average (76% of their mean size, or 3.7 decades in a rate at 250 °C), and rev-vdW-DF2 by 0.30 eV (59%). A second check judged r²SCAN+rVV10's mean errors by pass marks that we fixed beforehand. Its measurements are mostly of small molecules, and its desorptions mostly of weakly bound ones, near 200 K. The 55 free-energy barriers to desorption from metals were 22% off, mostly too high, which passes, but is no better than guessing one value for all (rev-vdW-DF2 was 30% off, mostly too low, and misses). Without Au and Ag r²SCAN+rVV10's error is 32%, which would miss. The 31 on bare oxides and graphite were 18% off, which passes (rev-vdW-DF2 was 29% off, and misses). The 20 prefactors of desorption were 1.5 decades off, mostly too high, which only just passes, but is no better than guessing one value for all. The 16 free-energy barriers to a first reaction on metals were 26% off, mostly too low, which misses (rev-vdW-DF2 was 26% off, mostly too low, and misses). The 14 free-energy barriers to a layer's decomposition on metals were 51% off, mostly too high, which misses, and is no better than guessing one value for all (rev-vdW-DF2 was 50% off, and misses). The worst was four times too high, in a perfect layer that left its fragments no free site, and 3 more layers gave no value. The 10 chances that a precursor reacts at a collision were 4.2 decades off, too high in 8, which misses, and is no better than guessing one value for all (rev-vdW-DF2 was 4.0 decades off, too high in 8, and misses). About half of those references are our estimates from the dose that saturates a face, whereas the calculation is for its best site. The 12 chances that H₂ or CH₄ reacts at a collision with a metal were 1.6 decades off, too high in 12, which passes (rev-vdW-DF2 was 1.0 decades off, too high in 10, and passes). The 43 full layers' densities were 27% off, which misses. On metals the outcome was right for 42 of 43 molecules that react on heating, and 18 of 27 that leave whole, which misses. Another 5 of its slowest cases hadn't ended. No rate was checked for a precursor of Mo, Ru or Hf, on a native oxide, or for any precursor on a layer. ", "definitions": "Energies are electronic ones, in eV, with no zero-point term. A binding energy, a top and a reaction energy count from the surface and the molecule apart, and are negative where they lie lower. A reaction's top is its highest saddle, or what stands in for one, and its products may lie higher still. Its barrier is that top above the whole molecule's bound state, as it's given. No barrier was searched between that state and the gas or a path's start, so the desorption barrier is taken as the binding's size. A reaction's values are those of the site where its path was followed, and its product may lie lower at another. A table of the fastest reaction's rates takes each method's own fastest at each temperature. But on a layer each reaction's way in from the gas was followed too, and gives the top where it's the harder step. A layer's loss counts from the intact layer, with any co-reactant apart. It's that of one of the better-held molecules, so a weaker one may go sooner, and the last ones later. A method that has no value for it is given r²SCAN+rVV10's in the fates. Those and the uptakes are a freshly dosed layer's, before any co-reactant. A star marks what is bound to the surface, and ·H a molecule or ligand that has taken up a hydrogen.", "rates": {"about": "Rates are by transition-state theory, from each named method's energies on r²SCAN+rVV10's structures, with a value for each temperature. The spread is the range of the methods' logarithms. rev-vdW-DF2 and optB88-vdW are close kin, so their agreement shows little. Gases are ideal, with their translation, rigid rotation, symmetry number and spin. Calculated vibrations are r²SCAN+rVV10's harmonic ones, of the whole molecule and of the surface's light atoms that it engages. A small imaginary one counts as real, and any under 50 cm⁻¹ is raised to that. Estimated vibrations come from a rule of ours, which turns a gas's rigid motions into soft vibrations and is fitted to calculated ones, so their prefactors are only typical ones. On 919 calculated states, most of them outside that fit, it misses the free energy's thermal part by 12% on average (about 13-fold in a rate at 280 °C), and by far more with bulky ligands, so it's shifted to match a like calculated state where there is one. For a bulky precursor that is bonded or reacting on an insulator's layer, that shift instead comes from fits of ours to how tightly its structure is held, made on about 4,000 calculated states. With each face left out in turn, they miss those states' thermal part by 5% on average (about threefold in a rate at 250 °C). They're less sure in the most crowded states, and at a top that is no saddle. On a conductor's layer the same fits are used, and are less sure, since they were made on insulators. They're corrected there by half of their mean miss on the clean face, for that precursor or else for others. Every site is taken to cover 0.2 nm², to match the calculated one, to ignore its neighbours and to trap each molecule that strikes it while it's empty. Desorption follows from that by detailed balance. “At once” marks a constant over kT/h, about 10¹³ s⁻¹, where this theory fails and no spread is given. A reaction's rate is how fast an unreacted site is converted for good, if that were its only reaction. A product can fall back until its by-product leaves, or until a further step uses it up, which is assumed to take a second. Only the time that a site spends unreacted is counted, so a rate can exceed that step's. A layer's group that leaves as a molecule counts as lost only once it's in the gas. An H atom that splits off an arriving molecule on a metal is assumed not to return. The rate includes the wait for a molecule, so it can't exceed the collisions, and methods that all reach that limit may still differ on the barrier. Tunnelling, other conformers and a weakly bound molecule's free gliding are left out, so the spread isn't the whole error. These are single steps on an ideal face, and not rates of growth.", "celsius": [150, 250, 350], "pressures_Pa": {"precursor": 10, "inhibitor": 100, "co-reactant": 100}}, "surfaces": {"Ir(111)": {"is": "bare Ir(111)", "work_function_eV": {"r²SCAN+rVV10": 5.63}}, "HfO₂": {"is": "amorphous HfO₂ with 6.7 OH per nm²", "note": "This is one patch of 1.2 nm² of one glass, whose sites differ from each other and from other patches'.", "slab's_band_edges_from_the_vacuum_eV": {"r²SCAN+rVV10": {"highest_filled": -5.69, "lowest_empty": -1.4}, "HSE06-D3(BJ)": {"highest_filled": -6.39, "lowest_empty": -1.07}}}}, "precursor_on_the_clean_surfaces": {"Ir(111)": {"cell": "1.02 nm², 64 atoms before the gas, 3×3 k-points and 570 eV", "whole_molecule": {"held_by": "4 bonds between its Hf and the face's Ir and 2 bonds between its N and the face's Ir", "shortest_distances_Å": {"its Hf to the face's Ir": 2.85, "its N to the face's Ir": 2.12}, "its_most_stretched_bond": "Hf–N, by 15%", "bader_charge_of_the_bound_molecule_e": 0.42, "binding_energy_eV": {"r²SCAN+rVV10": -4.11, "rev-vdW-DF2": -3.38, "optB88-vdW": -3.51, "spread": "0.73 eV (18%)"}, "vibrations": "calculated", "desorption": {"log10_rate_constant_per_second": {"r²SCAN+rVV10": [-23.9, -14.7], "rev-vdW-DF2": [-15.2, -7.7, -2.6], "optB88-vdW": [-16.8, -9.0, -3.7]}}}, "fastest_reaction_by_r²SCAN+rVV10_at_250_C": {"equation": "Hf(NMe₂)₄ → C₈H₂₃HfN₄* + H*, by C–H scission", "doubts": ["Some of these results are doubtful; see the notes after them."], "sort": "scission of one of its C–H bonds", "lengths_at_its_top_Å": {"C–H, parting": 1.45}, "bader_charge_of_the_gas's_atoms_at_its_end_e": 0.17, "reaction_energy_eV": {"r²SCAN+rVV10": -4.52, "rev-vdW-DF2": -3.58, "optB88-vdW": -3.55, "spread": "0.97 eV (21%)"}, "vibrations": "calculated", "notes_on_the_results": {"doubts": ["On its path the molecule comes near its periodic image, so the values include that contact.", "Its reaction energy is that of a lower form of the product, to which no way was calculated."]}}, "other_reactions": [{"equation": "Hf(NMe₂)₄ → Hf(NMe₂)₃* + NMe₂*", "doubts": ["Some of these results are doubtful; see the notes after them."], "r²SCAN+rVV10": {"reaction_energy_eV": -3.84}, "notes_on_the_results": {"doubts": ["At 250 °C its product mostly falls back.", "Its saddle is very loose, or another motion's.", "On its path the molecule comes near its periodic image, so the values include that contact."]}}]}, "HfO₂": {"cell": "1.19 nm², 105 atoms before the gas, 1×1 k-points and 540 eV", "doubts": ["Some of these results are doubtful; see the notes after them."], "whole_molecule": {"held_by": "1 bond between its Hf and the face's O, 1 bond between its N and the face's Hf and 1 hydrogen bond between its N and the face's H", "shortest_distances_Å": {"its Hf to the face's O": 2.13, "its N to the face's Hf": 2.33, "its N to the face's H": 1.88}, "its_most_stretched_bond": "Hf–N, by 11%", "bader_charge_of_the_bound_molecule_e": 0.07, "binding_energy_eV": {"r²SCAN+rVV10": -2.19, "rev-vdW-DF2": -1.83, "optB88-vdW": -2.14, "HSE06-D3(BJ)": -2.18, "ωB97M-V": -2.24, "spread": "0.41 eV (19%)"}, "vibrations": "calculated", "desorption": {"log10_rate_constant_per_second": {"r²SCAN+rVV10": [-2.5, 2.2, 5.5], "rev-vdW-DF2": [5.7, 8.3], "optB88-vdW": [-1.9, 2.7, 5.9], "HSE06-D3(BJ)": [-2.4, 2.3, 5.5], "ωB97M-V": [-3.2, 5.0]}}}, "fastest_reaction_by_r²SCAN+rVV10_at_250_C": {"equation": "O–H* + Hf(NMe₂)₄ → O–Hf(NMe₂)₃* + HNMe₂", "doubts": ["Some of these results are doubtful; see the notes after them."], "sort": "exchange of its NMe₂ with the face's O–H", "lengths_at_its_top_Å": {"O–H, parting": 1.1, "Hf–O, forming": 2.56}, "desorption_barrier_of_the_by_product_eV": {"r²SCAN+rVV10": 1.08, "rev-vdW-DF2": 0.94, "optB88-vdW": 1.08, "HSE06-D3(BJ)": 0.92, "ωB97M-V": 1.17, "spread": "0.25 eV (23%)"}, "vibrations": "calculated and estimated", "notes_on_the_results": {"doubts": ["Another proposed path, which might be lower, came to nothing in DFT."]}}, "other_reactions": [{"equation": "Hf(NMe₂)₄ → HfC₈H₂₄N₄(H)*, with what it took from the face in brackets", "no_result": "DFT followed it, but its top, its product or its rate was unsound, so its values are left out. As calculated it wasn't clearly faster than those that are given, though it might be."}, {"equation": "Hf(NMe₂)₄ → Hf(NMe₂)₃* + NMe₂*", "no_result": "DFT followed it, but its top, its product or its rate was unsound, so its values are left out. As calculated it wasn't clearly faster than those that are given, though it might be."}], "notes_on_the_results": {"doubts": ["The face has rearranged under the bound molecule, in that 1 of its Hf–O bonds parted. The binding includes that, and no barrier to it was searched for."]}}}, "inhibitor_on_the_clean_surfaces": {"Ir(111)": {"cell": "1.02 nm², 64 atoms before the gas, 3×3 k-points and 570 eV", "whole_molecule": {"held_by": "6 bonds between its C and the face's Ir and 1 bond between its N and the face's Ir", "shortest_distances_Å": {"its C to the face's Ir": 2.15, "its N to the face's Ir": 2.2}, "its_most_stretched_bond": "C–C, by 7%", "bader_charge_of_the_bound_molecule_e": -0.09, "binding_energy_eV": {"r²SCAN+rVV10": -2.91, "rev-vdW-DF2": -2.41, "optB88-vdW": -2.13, "spread": "0.78 eV (27%)"}, "vibrations": "calculated", "desorption": {"log10_prefactor_per_second_at_250_C": 20.6, "log10_rate_constant_per_second": {"r²SCAN+rVV10": [-13.8, -7.2, -2.8], "rev-vdW-DF2": [-7.8, -2.3], "optB88-vdW": [-4.5, 0.3, 3.6]}}}, "fastest_reaction_by_r²SCAN+rVV10_at_250_C": {"equation": "aniline → NHPh* + H*, by N–H scission", "doubts": ["Some of these results are doubtful; see the notes after them."], "sort": "scission of its N–H bond", "lengths_at_its_top_Å": {"N–H, parting": 1.53}, "bader_charge_of_the_gas's_atoms_at_its_end_e": -0.44, "reaction_energy_eV": {"r²SCAN+rVV10": -2.31, "rev-vdW-DF2": -1.8, "optB88-vdW": -1.57, "spread": "0.74 eV (32%)"}, "vibrations": "calculated", "log10_prefactor_per_second_at_250_C": 13.2, "notes_on_the_results": {"doubts": ["By r²SCAN+rVV10 at 250 °C its H could return within a second, so its rate holds only if that H is carried off."]}}, "other_reactions": [{"equation": "aniline → C₆H₆N* + H*, by C–H scission", "doubts": ["Some of these results are doubtful; see the notes after them."], "r²SCAN+rVV10": {"reaction_energy_eV": -2.24}, "notes_on_the_results": {"doubts": ["Its reaction energy is that of a lower form of the product, to which no way was calculated."]}}]}, "HfO₂": {"cell": "1.19 nm², 105 atoms before the gas, 1×1 k-points and 540 eV", "whole_molecule": {"held_by": "1 bond between its N and the face's Hf and 1 hydrogen bond between its H and the face's O", "shortest_distances_Å": {"its N to the face's Hf": 2.45, "its H to the face's O": 1.93}, "bader_charge_of_the_bound_molecule_e": 0.05, "binding_energy_eV": {"r²SCAN+rVV10": -1.4, "rev-vdW-DF2": -1.18, "optB88-vdW": -1.42, "HSE06-D3(BJ)": -1.54}, "vibrations": "calculated", "desorption": {"log10_prefactor_per_second_at_250_C": 18.3, "log10_rate_constant_per_second": {"r²SCAN+rVV10": [3.1, 6.0, 8.0], "rev-vdW-DF2": [5.7, 8.1, 9.7], "optB88-vdW": [2.8, 5.8, 7.8], "HSE06-D3(BJ)": [1.4, 4.7, 6.9], "ωB97M-V": [1.9, 5.1, 7.2], "spread": [3.4, 2.8]}}}, "fastest_reaction_by_r²SCAN+rVV10_at_250_C": {"equation": "OH* + aniline → NHPh* + H₂O", "sort": "condensation of its N–H with the face's O–H group", "lengths_at_its_top_Å": {"N–H, parting": 1.44, "H–O, forming": 1.11, "Hf–N, forming": 2.28}, "reaction_energy_with_the_by_product_in_the_gas_eV": {"r²SCAN+rVV10": 0.28, "rev-vdW-DF2": 0.39, "optB88-vdW": 0.29, "HSE06-D3(BJ)": 0.1, "ωB97M-V": 0.25, "spread": "0.29 eV (104%)"}, "desorption_barrier_of_the_by_product_eV": {"r²SCAN+rVV10": 0.63, "rev-vdW-DF2": 0.58, "optB88-vdW": 0.65, "HSE06-D3(BJ)": 0.58, "ωB97M-V": 0.6, "spread": "0.07 eV (11%)"}, "vibrations": "calculated", "log10_prefactor_per_second_at_250_C": 13.2}, "other_reactions": [{"equation": "aniline → aniline*, which only swaps a proton with the face", "doubts": ["Some of these results are doubtful; see the notes after them."], "r²SCAN+rVV10": {"reaction_energy_eV": -1.37}, "notes_on_the_results": {"doubts": ["At 250 °C its product mostly falls back.", "Its saddle is very loose, or another motion's.", "Bonds other than its own changed too, and the energies include that.", "Its product is the whole molecule again, so its energy is no scission's, and its rate is only that of the swap."]}}]}}, "inhibitor_layers": {"Ir(111)": {"form": "a layer of whole aniline molecules (aniline → aniline*)", "doubts": ["Some of these results are doubtful; see the notes after them."], "molecules_in_the_cell": 2, "height_Å": 2.8, "bonds_to_the_face": {"N–Ir": {"for_each_molecule": 1.0, "mean_Å": 2.21}, "C–Ir": {"for_each_molecule": 6.0, "mean_Å": 2.17}}, "share_of_the_face_hidden_from_above": 0.5, "widest_opening_from_above_Å": 5.9, "widest_opening_with_one_missing_Å": 8.2, "energy_of_adding_the_first_eV": {"r²SCAN+rVV10": -2.99, "rev-vdW-DF2": -2.49, "optB88-vdW": -2.2, "spread": "0.79 eV (26%)"}, "notes_on_the_results": {"doubts": ["The layer that we call full hides 50% of the face, not counting the face's own groups, and has an opening 5.9 Å wide. One more molecule can be added, and only our criterion on its energy stops the layer there."]}}, "HfO₂": {"form": "a layer of C₆H₆N from aniline, held by N–Hf bonds, in place of some of the face's OH (aniline + OH* → C₆H₆N* + H₂O)", "molecules_in_the_cell": 5, "molecules_per_nm2": 4.2, "height_Å": 4.2, "bonds_to_the_face": {"N–Hf": {"for_each_molecule": 1.6, "mean_Å": 2.26}}, "share_of_the_face_hidden_from_above": 0.95, "widest_opening_from_above_Å": 1.2, "widest_opening_with_one_missing_Å": 2.3, "face's_protons_left_in_the_cell": {"O–H": 3}, "energy_of_adding_the_first_eV": {"r²SCAN+rVV10": 0.23, "rev-vdW-DF2": 0.34, "optB88-vdW": 0.24, "HSE06-D3(BJ)": 0.04, "ωB97M-V": 0.19, "spread": "0.30 eV (130%)"}, "loss_by_heat": {"equation": "C₆H₆N* + H* → aniline", "doubts": ["Some of these results are doubtful; see the notes after them."], "reaction_energy_with_the_by_product_in_the_gas_eV": {"r²SCAN+rVV10": 1.11, "rev-vdW-DF2": 0.84, "optB88-vdW": 1.06, "HSE06-D3(BJ)": 1.26, "ωB97M-V": 1.13, "spread": "0.42 eV (38%)"}, "vibrations": "calculated and estimated", "log10_rate_per_molecule_per_second": {"r²SCAN+rVV10": [4.8, 6.9], "rev-vdW-DF2": [6.7, 8.0], "optB88-vdW": [0.9, 4.2, 6.4], "HSE06-D3(BJ)": [0.2, 3.6, 5.9], "ωB97M-V": [0.3, 3.7, 6.0]}, "notes_on_the_results": {"doubts": ["A stretch of its way has no located saddle, and a higher one may lie there.", "Its top has no imaginary vibration among the atoms that were moved, so it's very flat, or needs more of the face to move.", "The layer is crowded, in that its weakest molecule gains 0.5 eV less than a lone one in r²SCAN+rVV10. Any one molecule's loss can relieve that, so a fast loss may only thin the layer."]}}, "loss_by_H₂O": {"equation": "C₆H₆N* + H₂O → aniline + OH*", "doubts": ["Some of these results are doubtful; see the notes after them."], "reaction_energy_with_the_by_product_in_the_gas_eV": {"r²SCAN+rVV10": -0.2, "rev-vdW-DF2": -0.23, "optB88-vdW": -0.03, "HSE06-D3(BJ)": 0.04, "ωB97M-V": -0.04, "spread": "0.27 eV (135%)"}, "vibrations": "calculated", "log10_rate_per_molecule_per_second": {"r²SCAN+rVV10": [4.2, 4.4, 4.0], "rev-vdW-DF2": [3.8, 3.4, 3.1], "optB88-vdW": [4.4, 4.0, 3.7], "HSE06-D3(BJ)": [3.1, 2.9, 2.7], "ωB97M-V": [3.3, 3.4, 3.1]}, "notes_on_the_results": {"doubts": ["A stretch of its way has no located saddle, and a higher one may lie there.", "One of its bonds parts where no saddle was located, so its saddle is that of another stage.", "The layer is crowded, in that its weakest molecule gains 0.5 eV less than a lone one in r²SCAN+rVV10. Any one molecule's loss can relieve that, so a fast loss may only thin the layer."]}}, "notes_on_the_results": {"doubts": ["At 200 °C, with the inhibitor at 100 Pa and what it gives off at 0.1 Pa, this layer's free energy is about 1.2 eV a cell above that of the clean face, by r²SCAN+rVV10 and a lone molecule's thermal terms. So it would fill only with more of the inhibitor, or less of that gas."]}}}, "precursor_on_a_full_layer": {"Ir(111)": {"note": "These take the layer as given, though r²SCAN+rVV10 doesn't show it to stay at 350 °C.", "cell": "1.59 nm², with 128 atoms in the slab and its layer, 2×2 k-points and a cutoff of 570 eV", "not_searched": ["No further reaction was searched, since in the learned potential the precursor reacts freely with the face itself."], "whole_molecule": {"held_by": "hydrogen bonding of its N to an inhibitor's H", "shortest_distances_Å": {"its N to an inhibitor's H": 2.01}, "height_of_its_Hf_above_the_undisturbed_layer's_highest_heavy_atom_Å": 2.5, "bader_charge_of_the_bound_molecule_e": -0.03, "binding_energy_eV": {"r²SCAN+rVV10": -1.36, "rev-vdW-DF2": -1.08, "optB88-vdW": -1.36, "spread": "0.28 eV (21%)"}, "vibrations": "estimated", "desorption": {"log10_prefactor_per_second_at_250_C": 19.1, "log10_rate_constant_per_second": {"r²SCAN+rVV10": [9.0], "rev-vdW-DF2": [7.6, 9.8, 11.3], "optB88-vdW": [4.2, 7.0, 9.0]}}}, "fastest_reaction_by_r²SCAN+rVV10_at_250_C": {"equation": "Hf(NMe₂)₄ → C₈H₂₃HfN₄* + H*, by C–H scission", "doubts": ["Some of these results are doubtful; see the notes after them."], "sort": "scission of one of its C–H bonds", "lengths_at_its_top_Å": {"C–H, parting": 1.54}, "reaction_energy_eV": {"r²SCAN+rVV10": -1.67, "rev-vdW-DF2": -1.19, "optB88-vdW": -1.4, "spread": "0.48 eV (29%)"}, "vibrations": "estimated", "log10_prefactor_per_second_at_250_C": 10.4, "notes_on_the_results": {"doubts": ["By r²SCAN+rVV10 at 250 °C its H could return within a second, so its rate holds only if that H is carried off.", "Its saddle wasn't followed down to the reactants and the products."]}}}}, "precursor_on_a_layer_with_one_molecule_missing": {"Ir(111)": {"note": "These take the layer as given, though r²SCAN+rVV10 doesn't show it to stay at 350 °C.", "cell": "1.59 nm², with 114 atoms in the slab and its layer, 2×2 k-points and a cutoff of 570 eV", "not_searched": ["No further reaction was searched, since in the learned potential the precursor reacts freely with the face itself."], "whole_molecule": {"held_by": "bonding of its Hf to the face's Ir and bonding of its N to the face's Ir", "shortest_distances_Å": {"its Hf to the face's Ir": 2.84}, "height_of_its_Hf_above_the_undisturbed_layer's_highest_heavy_atom_Å": 0.3, "bader_charge_of_the_bound_molecule_e": 0.36, "binding_energy_eV": {"r²SCAN+rVV10": -3.29, "rev-vdW-DF2": -2.46, "optB88-vdW": -2.5, "spread": "0.83 eV (25%)"}, "vibrations": "estimated", "desorption": {"log10_prefactor_per_second_at_250_C": 24.7, "log10_rate_constant_per_second": {"r²SCAN+rVV10": [-13.1, -5.9, -1.0], "rev-vdW-DF2": [-3.2, 2.1, 5.7], "optB88-vdW": [-3.7, 1.8, 5.4], "spread": [9.9, 8.0, 6.7]}}}, "fastest_reaction_by_r²SCAN+rVV10_at_250_C": {"equation": "Hf(NMe₂)₄ → C₈H₂₃HfN₄* + H*, by C–H scission", "sort": "scission of one of its C–H bonds", "lengths_at_its_top_Å": {"C–H, parting": 1.45}, "reaction_energy_eV": {"r²SCAN+rVV10": -3.69, "rev-vdW-DF2": -2.79, "optB88-vdW": -2.74, "spread": "0.95 eV (26%)"}, "vibrations": "estimated", "log10_prefactor_per_second_at_250_C": 13.5}}}, "comparison": {"about": "These are calculated steps on ideal slabs, and no forecast of whether or where a film grows, even where the methods agree. A rule that we built on such steps called 22 of 50 published cases of selective deposition rightly (44%), where always saying “no selectivity” gets 25. What follows comes from the same states as the rates above. The precursor's uptake is how often an empty site gains it for at least a second. Where the bound molecule stays that long, every collision is assumed to count, less any that a calculated saddle before that state turns back. Otherwise it's the collisions times the chance of its likeliest reaction that leaves its central atom there. It has a range where a product can fall back or carry that atom off, or where the whole molecule, if it ignored its neighbours, would fill most sites but leaves within a second, as the further step that uses that state up takes a second or no time. Where r²SCAN+rVV10 has a by-product leave within that second, its calculated exit is the further step, and gives no range. By our own criterion the inhibitor stays where a lone molecule takes the layer's form within 100 s at 100 Pa, and then can't return to the gas within a second. A form that loses an H to a metal, or an acidic one to a bare metallic nitride's N or a metal's adsorbed O (whose hop to the metal is assumed), stays instead unless it's over 0.2 eV uphill in free energy, with that H adsorbed or gone as H₂ at 0.1 Pa, and always where we lack the H's energy. The layer is then taken to be complete, unless heat removes one of its molecules, or takes one over the top of a scission on a metal (other than a β hydrogen's), within a second, which may only thin it, and the precursor then has no rate. Nor has it where a form that wouldn't last crosses such a top, or loses one of two fragments other than H, sooner than it returns to the gas. Otherwise, where no form stays the surface is taken to be clean, though a few molecules may still break there, and where only another form does, whose layer wasn't calculated, the precursor has no rate. A layer is full by our own cut-off on what a further molecule gains, and a missing molecule's site is as it was before the inhibitor came. Further bonds, cross-links and reactions of a molecule's leftover ligands are left out, and only a few sorts of loss were searched. A form that has given off a by-product is assumed not to return, though on a hydroxylated oxide it might, by taking a neighbouring OH's proton.", "the_inhibitor's_fate": {"Ir(111)": {"r²SCAN+rVV10": ["stays", "stays", "is thinned by heat"], "rev-vdW-DF2": ["stays", "is thinned by heat", "stays in another form"], "optB88-vdW": ["is thinned by heat", "stays in another form", "stays in another form"]}, "HfO₂": {"r²SCAN+rVV10": ["thins or decomposes", "thins or decomposes", "thins or decomposes"], "rev-vdW-DF2": ["thins or decomposes", "thins or decomposes", "thins or decomposes"], "optB88-vdW": ["thins or decomposes", "thins or decomposes", "thins or decomposes"], "HSE06-D3(BJ)": ["thins or decomposes", "thins or decomposes", "thins or decomposes"], "ωB97M-V": ["reacts too slowly to stay", "thins or decomposes", "thins or decomposes"]}}, "log10_of_the_precursor's_uptake_on_Ir(111)_over_that_on_HfO₂": {"without the inhibitor": {"r²SCAN+rVV10": [0.0, 0.0, 0.0], "rev-vdW-DF2": [0.0, 0.0, 0.2], "optB88-vdW": [0.0, 0.0, 0.0], "spread": [0.0, 0.0, 0.2]}}, "at_250_C": {"the inhibitor": "By r²SCAN+rVV10, on Ir(111) the inhibitor stays, and on HfO₂ it thins or decomposes. On Ir(111) the full layer's last molecule desorbs in about 10^3 s. On Ir(111) the layer that we call full hides only 50% of the face, not counting any groups of the face's own. On Ir(111) no rate is given for the layer's loss by H₂O. On HfO₂ heat removes a better-held molecule of the layer in very roughly 10^-5 s (C₆H₆N* + H* → aniline, +1.1 eV). What that leaves can differ from the calculated gap. On HfO₂ H₂O removes a better-held molecule of the layer in very roughly 10^-4 s (C₆H₆N* + H₂O → aniline + OH*, -0.2 eV). What that leaves can differ from the calculated gap. By rev-vdW-DF2, on Ir(111) it is thinned by heat. By optB88-vdW, on Ir(111) it stays in another form.", "without the inhibitor": "By r²SCAN+rVV10, on Ir(111) the precursor binds by 4.1 eV and stays, and is assumed to be taken up at every collision, which is an upper limit, as any barrier on its way in is left out. On HfO₂ the precursor is taken up by reacting (O–H* + Hf(NMe₂)₄ → O–Hf(NMe₂)₃* + HNMe₂), at about 10^4 s⁻¹. Its calculated uptake is within tenfold on the two by all 3 methods. It's over 1 s⁻¹ on both by all 3 methods."}}, "run_times": {"about": "Measured hours of all the calculations that this pair draws on, most of which other records share. A card is a GPU.", "programs": ["dft", "dft", "PET-MAD-S 1.6.0", "simple-dftd3 1.7"], "r²SCAN+rVV10": {"core_hours": 1949.32}, "rev-vdW-DF2": {"core_hours": 202.9}, "optB88-vdW": {"core_hours": 181.08}, "HSE06-D3(BJ)": {"core_hours": 34.07, "card_hours": 0.3}, "ωB97M-V": {"core_hours": 98.83, "card_hours": 0.68}, "searches, and other runs": {"core_hours": 590.02, "card_hours": 0.37}}}